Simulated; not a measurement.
{"formula": "Pd9Cu2Zn", "space_group": "P4/mmm", "property": "Bader charges", "method": {"name": "r²SCAN, with Bader's analysis of the density", "program": "our DFT code", "known_error": "In our tests on over 100 crystals, our DFT code's and VASP's mean charges of an element differed by 0.01 e in the median, and by about 0.3 e at most, in perchlorates, where our DFT code's match a calculation with all the electrons."}, "notes": ["Sites are numbered by element in the order of the structure's list, and are given only where an element's atoms differ by 0.05 e or more.", "A Bader charge is not an oxidation state: in a salt it's usually smaller, and in an alloy it also counts how the atoms share the space.", "Our own script averages the atoms' charges, and gives any maximum of the density on a bond between two like atoms of a non-metal or metalloid to those atoms.", "Electrons between the atoms, as in an electride, count as an atom's unless the density has a maximum there."], "values": {"mean_charges_e": {"Pd": -0.14, "Cu": 0.31, "Zn": 0.59}, "charges_of_unlike_sites_e": {"Pd1": -0.18, "Pd2": -0.11, "Pd3": -0.11, "Pd4": -0.15}, "mean_basin_volumes_Å3": {"Pd": 15.3, "Cu": 11.2, "Zn": 11.0}}, "structure": {"cell": {"a": 3.848, "c": 11.552}, "sites": [["Pd", "1a", 0, 0, 0], ["Pd", "2e", 0, 0.5, 0.5], ["Pd", "2g", 0, 0, 0.3345], ["Pd", "4i", 0, 0.5, 0.1684], ["Cu", "2h", 0.5, 0.5, 0.3342], ["Zn", "1c", 0.5, 0.5, 0]], "relaxed_in": "r²SCAN", "starting_structure": "a calculated one from the Alexandria database"}, "ground_state": {"method": "r²SCAN", "program": "our DFT code", "energy_above_hull_meV_per_atom": 19, "magnetic_order": "none"}, "run_times": {"this_property": ["Our DFT code, r²SCAN single point with Bader charges (12 atoms, 486 k-points): 40 s on 4 vCPUs (AMD EPYC)."]}}